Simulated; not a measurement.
{"formula": "BaLa5Te8", "space_group": "I-4", "property": "plasma frequency and Fermi velocity", "method": {"name": "r²SCAN+rVV10", "program": "The DFT code and BoltzTraP2 26.3.1", "known_error": "In our tests on 28 metals, its plasma frequencies missed the measured ones by 13% in the median and were mostly too high, most of all in the magnets Fe and FeSn, at 1.7 and 2.6 times the measured."}, "notes": ["BoltzTraP2 interpolated the bands from 75 irreducible k-points. The sums over the Fermi surface are at 300 K, without spin–orbit coupling. The plasma frequency is Drude's, unscreened. All electrons are taken to have one mean free path λ, which isn't calculated. Correlations that make electrons heavier are left out."], "structure": {"cell": {"a": 9.775, "c": 9.727}, "sites": [["Ba", "2a", 0, 0, 0], ["La", "2c", 0, 0.5, 0.25], ["La", "8g", 0.1271, 0.2514, 0.6278], ["Te", "8g", 0.0752, 0.1781, 0.3072], ["Te", "8g", 0.0784, 0.3333, 0.9497]], "relaxed_in": "r²SCAN+rVV10", "starting_structure": "a calculated one from the Alexandria database"}, "values": {"plasma_frequency_eV": 1.41, "rms_fermi_velocity_1e5_m_per_s": 1.94, "resistivity_times_mean_free_path_1e-16_ohm_m2": 49.6, "lowest_plasma_frequency_eV": 1.33, "highest_plasma_frequency_eV": 1.54, "resistivity_times_mean_free_path_along_best_axis_1e-16_ohm_m2": 44.0, "resistivity_times_mean_free_path_along_worst_axis_1e-16_ohm_m2": 53.1}, "ground_state": {"method": "r²SCAN+rVV10", "program": "dft", "energy_above_hull_meV_per_atom": 5, "magnetic_order": "none"}, "notes_on_the_results": {"notes": ["The plasma frequency is 1.33 eV in the ab plane and 1.54 along c, with a root mean square of 1.41. On their own k-mesh, these sums have 0.67 states per eV and atom at the Fermi level.", "The resistivity times λ is 53.1 × 10⁻¹⁶ Ω m² in the ab plane and 44.0 along c, with a harmonic mean of 49.6.", "The remaining notes are on the crystal's structure and ground state.", "The ground state's Fermi level lies about 0.3 eV above a gap of about 1.5 eV, with 1 electron between them for every 14 atoms."]}, "run_times": {"this_property": ["r²SCAN+rVV10 single point with band energies, 3 runs (14 atoms, 96 k-points): from 18 s (bands at 32 k-points) to 86 s (bands at 320 k-points) on 16 vCPUs (AMD EPYC), summing to 2.2 min.", "BoltzTraP2, band interpolation and Boltzmann transport, 2 runs (14 atoms, 5 bands): 3 s (32 irreducible k-points) and 3 s (75 irreducible k-points) on 4 vCPUs (AMD EPYC).", "Together these used 36 vCPU-minutes."]}}